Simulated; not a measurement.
{"formula": "Mn2VO4(OH)", "space_group": "Pnma", "property": "orbital make-up of the electronic states", "method": {"name": "r²SCAN+U (U = 1.7 eV on Mn and 1 eV on V), with Löwdin's projections of the states", "program": "our DFT code", "known_error": "In our tests on eleven compounds of Cr to Ni, VASP's U, which acts on other orbitals than our DFT code's, gave the d states 1 to 9 points more of the valence edge, in one made the lowest empty state another band's, and moved the d states' centre up by up to 0.4 eV and the anion's p down by up to 0.6 in the five where those were compared, while another choice of orbitals often changes a share by 10 to 60% of itself."}, "notes": ["Our DFT code projects the states on free atoms' orbitals, made orthogonal by Löwdin's method, and our own script averages over energy, so counts and shares are approximate.", "A shell's centre is the mean energy of the middle 80% of its filled states, over all its element's atoms, and its marks are the means around their 10% and 90% points. Its count includes its share of the bonds, so a formally empty shell has one too.", "What a shell has below the lowest energy that is counted, as in the 2s bands of N, O and F, is left out, so its count can be short.", "Energies are from the valence-band top, and states are counted down to −12 eV. A shell may have gaps between its marks, so its centre is a mean and needn't be a level. Weight in a distant band can pull a mark far out, and the centre too.", "The U lowers the filled states of the shell that it acts on and raises the empty ones, so these figures depend on its size.", "The shares of the highest filled and the lowest empty state are means over any states that are degenerate with them. Those within 0.3 eV can differ, since a flatter band nearby can outweigh that state.", "The rest of the states lies in shells that aren't named, such as most elements' outer s, or in no orbital, as between the atoms. Most metals' empty p shells aren't projected on, so their neighbours' counts and shares take in part of that weight.", "The remaining notes are on the crystal's structure and ground state.", "In our tests on oxides of divalent Mn or Ni, the gap in r²SCAN with a U was mostly too narrow, by up to 1.8 eV.", "r²SCAN+U can choose the wrong magnetic order, or give one to a crystal that really has none."], "caution": "The crystal's structure or ground state is in some doubt; see the notes after the results.", "values": {"filled_shells": {"Mn 3d": {"electrons_per_atom": 5.1, "centre_eV": -2.87, "lower_mark_eV": -5.4, "upper_mark_eV": -0.7}, "V 3d": {"electrons_per_atom": 2.9, "centre_eV": -4.81, "lower_mark_eV": -5.9, "upper_mark_eV": -2.1}, "O 2p": {"electrons_per_atom": 5.0, "centre_eV": -4.19, "lower_mark_eV": -6.3, "upper_mark_eV": -2.0}, "H 1s": {"electrons_per_atom": 0.3, "centre_eV": -7.75, "lower_mark_eV": -8.2, "upper_mark_eV": -4.7}}, "shares_within_0.3_eV_of_the_valence_band_top_percent": {"Mn 3d": 53, "O 2p": 38, "V 3d": 5, "the rest": 5}, "shares_within_0.3_eV_of_the_conduction_band_bottom_percent": {"V 3d": 68, "O 2p": 23, "Mn 3d": 5, "the rest": 5}, "shares_of_the_highest_filled_state_percent": {"Mn 3d": 52, "O 2p": 39, "V 3d": 4, "the rest": 4}, "shares_of_the_lowest_empty_state_percent": {"V 3d": 68, "O 2p": 21, "Mn 3d": 4, "the rest": 6}}, "structure": {"cell": {"a": 14.906, "b": 6.094, "c": 9.159}, "sites": [["Mn", "4c", 0.0716, 0.25, 0.0806], ["Mn", "4c", 0.2872, 0.25, 0.1574], ["Mn", "8d", 0.1381, 0.5031, 0.3743], ["V", "4c", 0.0753, 0.25, 0.6861], ["V", "4c", 0.335, 0.25, 0.5257], ["O", "4c", 0.0535, 0.25, 0.3083], ["O", "4c", 0.0994, 0.25, 0.8665], ["O", "4c", 0.253, 0.25, 0.3852], ["O", "4c", 0.2744, 0.25, 0.9259], ["O", "4c", 0.4351, 0.25, 0.4464], ["O", "4c", 0.4615, 0.25, 0.8434], ["O", "8d", 0.1213, 0.0159, 0.609], ["O", "8d", 0.1712, 0.512, 0.1332], ["H", "4c", 0.2124, 0.25, 0.8907], ["H", "4c", 0.4924, 0.25, 0.1564]], "relaxed_in": "r²SCAN+U (U = 1.7 eV on Mn and 1 eV on V)", "starting_structure": "a measured one from the Crystallography Open Database"}, "ground_state": {"method": "r²SCAN+U", "program": "our DFT code", "energy_above_hull_meV_per_atom": 2, "magnetic_order": "ferrimagnetic"}, "notes_on_the_results": {"notes": ["The remaining notes are on the crystal's structure and ground state.", "In its magnetic order, a distortion shifts atoms by up to 0.01 Å, which is averaged out in the structure that is given."]}, "run_times": {"this_property": ["Our DFT code, r²SCAN+U single point with density of states (72 atoms, 36 k-points, 216-point k-mesh for the density of states, spin-polarised): 33 min on 16 vCPUs (Intel Xeon)."]}}